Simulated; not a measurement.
{"material": "amorphous SiO₂/largely crystalline HfO₂ with an oxide layer of 50% Ga and 50% Sn, at 3.6×10¹⁴ cations/cm²", "family": "thinner and thicker dipole layers between amorphous silica and largely crystalline hafnia", "design": {"dopant": "Sn", "codopant": "Ga", "share": 50, "cations": 4}, "added_cations_1e14_per_cm2": {"Ga": 1.81, "Sn": 1.81}, "method": "Learned potentials made this structure. NEP89 quenched the two films, and PET-MAD relaxed them, and then, with every mass set to 25 u, melted the middle of the stack at 5000 K, held it at 3200 K for 4.5 ps, cooled it to 1400 K in 9 ps and then to 100 K, and relaxed it. r²SCAN at 500 eV (PAW, Γ point, dipole correction) then relaxed it for up to 12 steps, towards 0.12 eV/Å. Atoms tagged 0 stayed where the potentials put them, and those tagged 2 moved as one body. The undoped stacks' and crystalline oxides' values were calculated beforehand in the DFT code, with the same PAW files. A threshold shift is the vacuum step of a blank, which is the same stack with a layer of HfO₂, less this stack's. The blank's layer has as many cations as this one. What HSE06 adds to the blank is taken from a blank with eight. No cell was tested for whether bonds still join the silica to the hafnia.", "check_against_measurements": "At this dose the method failed its check. With La, Al and Y, mean shifts from the blank were 0.165 V off, where predicting no shift gives 0.166, though the three came out in the measured order. From the stack with no layer, which wasn't the check's zero, they were 0.05 V off. The measured values were interpolated or scaled from other doses, and the other elements and quantities are unchecked at this one. No measured shift was compared for Ga. No measured shift was compared for Sn.", "limits": "There is no silicon channel, gate metal or fixed charge, and the layer was put at the interface by hand. The potentials have no explicit long-range electrostatics. PET-MAD's energies favour large dipoles more than r²SCAN's do, so it probably exaggerates differences between layers. The slab's free faces can set its gap. The melt's height is fixed by an assumed volume for each oxide, which the added thickness mostly repeats.", "note": "This is one small glass. Its step scatters from glass to glass by 0.6 to 1.2 V, depending on the layer, so only the mean of many is a prediction. A state's shares are as the DFT code divides it among the atoms, and another division would give other shares.", "zero_of_the_shifts": "The blank only adds HfO₂ to HfO₂, which should shift nothing, yet its vacuum step lies 0.21 ± 0.05 V from that of the stack with no layer, for an unknown cause. So the zero of these shifts is unsure by about that much, and those from the blank were mostly more negative than the measured ones.", "threshold_shift_of_all_cells_V": {"mean": 0.028, "standard_error": 0.079, "cells": 119, "mean_from_the_stack_with_no_layer": 0.277}, "r2SCAN": {"vacuum_step_hafnia_less_silica_eV": -1.535, "slab_gap_eV": 3.952, "highest_filled_state_shares": {"O": 0.95, "Si": 0.01, "Hf": 0.03, "Sn": 0.0, "Ga": 0.0}, "lowest_empty_state_shares": {"O": 0.57, "Si": 0.04, "Hf": 0.12, "Sn": 0.22, "Ga": 0.05}, "threshold_shift_V": -0.421, "largest_force_left_eV_per_angstrom": 0.056, "dopants": {"Ga": {"effective_coordination_number": 3.77, "oxygen_bond_angstrom": 1.859, "share_of_its_oxygens_on_Si": 0.43, "share_of_its_oxygens_on_Hf": 0.57}, "Sn": {"effective_coordination_number": 4.4, "oxygen_bond_angstrom": 1.986, "share_of_its_oxygens_on_Si": 0.44, "share_of_its_oxygens_on_Hf": 0.56}}, "Si_O_Si_bridges": 43, "oxygens_on_one_Si": 10, "O_O_bonds": 0}, "structure_from_the_learned_potentials": {"cell_angstrom": [10.5, 10.5, 27.0], "elements": "O O O O O Si O Si O O O O Si O Si O Si O Si O O O O Si O Si Si Si O Si O O O Si O Si Si O Si Si O O Si O O Si O Si O O O O O O O Si Si O O O O Si O O O O O O Si O O Si O O O O Hf O Hf Hf Hf Hf O O O O O O O Hf O O O O O O Hf O Hf Hf O O O O O O Hf O O O O Hf O Hf O O O Hf O Hf O O O O Hf O O O O O Hf Hf Hf O O Hf Hf O O Hf O Hf Hf Hf O O O O Sn O Sn O Ga Ga O", "tags": "11101000101010011001111111101001000111111101001000110011101000000100001011211122222121222121112122121111212211212121222222112212221211111211211211111111111", "positions_angstrom": [[4.095, 1.896, 10.0], [2.25, 7.944, 9.902], [3.574, 6.019, 12.126], [7.817, 4.798, 7.86], [1.345, 4.945, 11.15], [1.522, 1.25, 6.109], [5.402, 3.393, 7.603], [4.64, 0.647, 6.24], [6.457, 9.728, 13.045], [2.52, 8.545, 5.289], [4.131, 4.747, 9.659], [1.077, 5.396, 6.59], [4.464, 0.466, 9.32], [9.558, 6.74, 7.821], [8.636, 4.002, 6.704], [8.43, 9.37, 10.501], [2.406, 10.179, 12.884], [3.071, 0.876, 5.995], [10.462, 2.067, 8.463], [3.9, 9.308, 12.681], [1.464, 8.957, 12.343], [7.848, 6.923, 9.692], [4.832, 1.258, 12.421], [0.114, 4.069, 10.635], [9.34, 1.089, 9.158], [1.02, 8.532, 10.81], [5.271, 10.221, 12.111], [1.106, 8.886, 6.006], [9.473, 4.906, 9.844], [4.436, 5.568, 5.608], [0.708, 10.421, 5.546], [0.665, 2.904, 9.646], [4.964, 9.688, 5.607], [10.241, 6.297, 6.402], [1.336, 2.779, 5.504], [8.849, 6.393, 13.471], [4.266, 4.78, 11.276], [9.578, 0.781, 11.868], [3.626, 1.945, 11.557], [9.532, 0.073, 10.42], [5.231, 7.509, 14.574], [2.355, 6.662, 14.297], [2.011, 4.146, 6.136], [0.483, 9.902, 10.147], [1.316, 8.785, 7.633], [4.153, 4.334, 8.088], [2.382, 0.939, 11.835], [5.995, 3.208, 6.079], [0.04, 7.7, 5.624], [4.352, 5.691, 7.229], [10.274, 7.516, 10.81], [7.819, 5.212, 13.864], [7.597, 3.036, 5.973], [9.241, 5.176, 5.734], [3.072, 10.201, 9.142], [9.234, 2.128, 12.712], [8.652, 7.787, 10.821], [9.753, 3.099, 7.445], [8.172, 7.246, 12.25], [5.626, 4.54, 5.214], [3.855, 8.33, 7.528], [4.02, 8.399, 5.898], [4.667, 7.1, 5.162], [5.421, 1.825, 5.475], [1.115, 1.322, 7.654], [5.345, 10.135, 10.466], [2.792, 3.655, 7.489], [5.012, 0.698, 7.825], [2.661, 8.774, 8.55], [3.067, 4.83, 5.094], [3.417, 3.497, 11.927], [8.626, 5.834, 8.79], [2.276, 0.044, 18.201], [3.78, 2.089, 16.561], [2.204, 2.104, 21.905], [9.103, 7.444, 14.658], [4.149, 9.818, 17.688], [5.709, 8.469, 18.128], [7.454, 8.502, 21.478], [2.202, 5.916, 20.382], [0.454, 8.503, 21.48], [0.454, 3.251, 21.48], [7.454, 7.029, 20.09], [1.771, 3.443, 14.31], [0.453, 9.753, 19.895], [0.838, 8.241, 16.708], [0.454, 1.78, 20.09], [5.705, 7.357, 21.904], [0.454, 4.503, 19.897], [5.556, 6.963, 16.736], [9.202, 9.796, 21.851], [5.006, 10.32, 15.802], [1.858, 3.314, 17.226], [0.309, 5.719, 16.256], [9.203, 2.104, 21.904], [0.487, 0.931, 16.367], [3.954, 8.502, 21.481], [7.453, 1.779, 20.09], [5.786, 1.845, 16.162], [5.703, 5.915, 20.382], [7.499, 3.088, 16.066], [3.975, 5.473, 16.312], [5.754, 0.546, 18.228], [3.62, 8.055, 16.833], [2.203, 7.355, 21.906], [9.17, 5.719, 18.289], [5.703, 0.666, 20.379], [9.204, 7.355, 21.905], [9.343, 3.22, 17.664], [9.108, 8.574, 17.843], [3.952, 4.501, 19.899], [0.386, 9.877, 17.751], [7.453, 9.752, 19.894], [2.166, 6.743, 16.364], [3.952, 9.752, 19.897], [7.66, 2.399, 12.5], [2.201, 9.797, 21.854], [2.203, 0.666, 20.38], [0.454, 7.03, 20.091], [9.204, 0.667, 20.379], [5.703, 2.106, 21.905], [5.703, 4.547, 21.856], [5.374, 2.931, 14.535], [7.387, 5.922, 16.483], [7.453, 3.251, 21.48], [3.954, 1.779, 20.091], [9.575, 2.0, 14.288], [3.953, 7.028, 20.094], [7.451, 4.502, 19.897], [2.2, 4.546, 21.857], [7.428, 4.354, 17.719], [9.204, 5.916, 20.381], [7.39, 9.692, 17.742], [5.658, 5.652, 18.3], [10.085, 3.329, 12.0], [9.061, 1.771, 16.227], [3.816, 4.081, 17.711], [9.203, 4.545, 21.853], [2.185, 5.683, 18.233], [1.582, 5.022, 13.137], [5.704, 9.797, 21.853], [0.374, 4.481, 17.84], [9.167, 7.05, 16.557], [3.954, 3.251, 21.481], [5.665, 3.214, 17.745], [10.306, 5.745, 13.217], [7.117, 8.405, 16.107], [5.787, 4.625, 11.742], [6.613, 3.801, 13.341], [9.143, 0.534, 18.173], [2.052, 1.938, 15.554], [2.278, 0.249, 14.364], [3.862, 7.323, 13.422], [6.111, 9.195, 14.759], [7.507, 0.512, 16.108]]}, "structure_after_r2SCAN": {"cell_angstrom": [10.5, 10.5, 27.0], "elements": "O O O O O Si O Si O O O O Si O Si O Si O Si O O O O Si O Si Si Si O Si O O O Si O Si Si O Si Si O O Si O O Si O Si O O O O O O O Si Si O O O O Si O O O O O O Si O O Si O O O O Hf O Hf Hf Hf Hf O O O O O O O Hf O O O O O O Hf O Hf Hf O O O O O O Hf O O O O Hf O Hf O O O Hf O Hf O O O O Hf O O O O O Hf Hf Hf O O Hf Hf O O Hf O Hf Hf Hf O O O O Sn O Sn O Ga Ga O", "tags": "11101000101010011001111111101001000111111101001000110011101000000100001011211122222121222121112122121111212211212121222222112212221211111211211211111111111", "positions_angstrom": [[4.029, 1.959, 9.938], [2.222, 7.984, 9.914], [3.541, 6.13, 12.031], [7.817, 4.798, 7.86], [1.346, 5.004, 11.044], [1.522, 1.25, 6.109], [5.402, 3.393, 7.603], [4.64, 0.647, 6.24], [6.434, 9.831, 12.93], [2.52, 8.545, 5.289], [4.138, 4.787, 9.636], [1.077, 5.396, 6.59], [4.411, 0.518, 9.291], [9.558, 6.74, 7.821], [8.636, 4.002, 6.704], [8.372, 9.42, 10.41], [2.336, 10.293, 12.822], [3.071, 0.876, 5.995], [10.462, 2.067, 8.463], [3.839, 9.434, 12.608], [1.406, 9.055, 12.299], [7.811, 6.951, 9.618], [4.79, 1.355, 12.353], [0.115, 4.1, 10.591], [9.294, 1.126, 9.109], [0.97, 8.601, 10.772], [5.222, 10.325, 12.04], [1.106, 8.886, 6.006], [9.442, 4.922, 9.851], [4.436, 5.568, 5.608], [0.708, 10.421, 5.546], [0.66, 2.909, 9.638], [4.964, 9.688, 5.607], [10.241, 6.297, 6.402], [1.336, 2.779, 5.504], [8.835, 6.502, 13.354], [4.261, 4.874, 11.244], [9.481, 0.848, 11.803], [3.583, 2.046, 11.498], [9.473, 0.119, 10.368], [5.154, 7.665, 14.449], [2.284, 6.825, 14.149], [2.011, 4.146, 6.136], [0.437, 9.973, 10.112], [1.316, 8.785, 7.633], [4.153, 4.334, 8.088], [2.324, 1.06, 11.79], [5.995, 3.208, 6.079], [0.04, 7.7, 5.624], [4.352, 5.691, 7.229], [10.221, 7.59, 10.74], [7.88, 5.28, 13.799], [7.597, 3.036, 5.973], [9.241, 5.176, 5.734], [3.038, 10.222, 9.12], [9.169, 2.217, 12.621], [8.597, 7.843, 10.731], [9.753, 3.099, 7.445], [8.088, 7.301, 12.144], [5.626, 4.54, 5.214], [3.855, 8.33, 7.528], [4.02, 8.399, 5.898], [4.667, 7.1, 5.162], [5.421, 1.825, 5.475], [1.115, 1.322, 7.654], [5.314, 10.207, 10.415], [2.792, 3.655, 7.489], [5.012, 0.698, 7.825], [2.661, 8.774, 8.55], [3.067, 4.83, 5.094], [3.411, 3.594, 11.886], [8.626, 5.834, 8.79], [2.132, 0.214, 18.018], [3.653, 2.191, 16.437], [2.06, 2.298, 21.711], [9.047, 7.608, 14.496], [4.003, 10.007, 17.496], [5.568, 8.656, 17.941], [7.31, 8.695, 21.284], [2.058, 6.109, 20.189], [0.309, 8.696, 21.287], [0.31, 3.445, 21.286], [7.31, 7.222, 19.896], [1.72, 3.587, 14.201], [0.309, 9.947, 19.702], [0.684, 8.406, 16.548], [0.31, 1.974, 19.896], [5.56, 7.55, 21.71], [0.31, 4.697, 19.704], [5.42, 7.142, 16.571], [9.057, 9.989, 21.657], [4.908, 10.463, 15.62], [1.742, 3.484, 17.067], [0.19, 5.892, 16.068], [9.058, 2.298, 21.71], [0.356, 1.1, 16.231], [3.81, 8.695, 21.287], [7.308, 1.972, 19.896], [5.654, 1.996, 16.001], [5.559, 6.109, 20.188], [7.371, 3.252, 15.857], [3.844, 5.647, 16.141], [5.621, 0.734, 18.036], [3.473, 8.247, 16.658], [2.059, 7.548, 21.712], [9.044, 5.912, 18.097], [5.558, 0.86, 20.186], [9.059, 7.548, 21.712], [9.208, 3.421, 17.472], [8.978, 8.764, 17.705], [3.807, 4.695, 19.705], [0.246, 10.042, 17.582], [7.309, 9.946, 19.7], [2.034, 6.931, 16.193], [3.807, 9.945, 19.703], [7.595, 2.511, 12.424], [2.057, 9.99, 21.66], [2.058, 0.86, 20.187], [0.31, 7.223, 19.897], [9.059, 0.86, 20.185], [5.559, 2.299, 21.711], [5.558, 4.741, 21.662], [5.223, 3.111, 14.395], [7.251, 6.09, 16.305], [7.309, 3.444, 21.287], [3.809, 1.973, 19.897], [9.521, 2.11, 14.188], [3.809, 7.221, 19.9], [7.307, 4.696, 19.703], [2.056, 4.74, 21.663], [7.298, 4.534, 17.523], [9.06, 6.109, 20.187], [7.255, 9.871, 17.575], [5.508, 5.82, 18.113], [10.067, 3.398, 11.955], [8.928, 1.932, 16.089], [3.695, 4.265, 17.543], [9.059, 4.738, 21.66], [2.047, 5.875, 18.046], [1.566, 5.153, 13.018], [5.56, 9.99, 21.66], [0.25, 4.668, 17.646], [9.045, 7.249, 16.4], [3.809, 3.444, 21.288], [5.542, 3.397, 17.546], [10.302, 5.903, 13.067], [7.057, 8.555, 15.968], [5.779, 4.766, 11.724], [6.6, 3.926, 13.31], [8.995, 0.728, 17.988], [1.927, 2.076, 15.432], [2.189, 0.357, 14.303], [3.796, 7.467, 13.292], [6.06, 9.347, 14.634], [7.376, 0.676, 15.928]]}, "run_times": ["melt and quench of 2 cells with the learned potential PET-MAD, 64 runs (155 atoms): 1,915 to 4,981 s each on 4 vCPUs (AMD EPYC, Intel Xeon).", "r²SCAN relaxation, 128 runs (155 atoms): 108 to 999 s each on 16 vCPUs (AMD EPYC, Intel Xeon).", "HSE06 single point, 4 runs (155 atoms): 549 to 798 s each on 16 vCPUs (AMD EPYC, Intel Xeon)."]}